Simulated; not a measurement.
{"fragment": "cyclo[C(CHCH2)CHCHCHCH]", "formula": "C7H7", "face": "Ni₂Al₃(10-11)", "about": "Part of a network of reactions for the thermal atomic layer deposition of Ni2Al3 on itself. The slab was cut from the crystal at rev-vdW-DF2's lattice (a = 4.023, c = 4.895 Å), and is 8.5 Å thick, with its lowest 56% of atoms held and Al outermost. In rev-vdW-DF2 it had the lowest surface energy of 27 endings of 9 low-index faces that aren't polar, each in its smallest cell, at chemical potentials midway between those of the film's equilibria with its two neighbouring solids. In rev-vdW-DF2's tests of this slab with Cl, CO and an adatom, a finer k-mesh than the energies' moved an energy of adsorption by up to 0.01 eV (0.9%), a wider cell (where the site was the same) by 0.01 eV (0.9%), and more held layers by 0.04 eV (2.9%), where the percentages are of those energies' mean size.", "method": "Plane-wave PAW DFT. rev-vdW-DF2 made the structures and vibrations, from starts that learned potentials proposed, and r²SCAN+rVV10, optB88-vdW and RPBE are single points on those structures. optB88-vdW is close kin to rev-vdW-DF2, so their agreement shows little, and RPBE has no dispersion, so it binds large fragments too weakly. A star marks what is adsorbed. Each fragment is alone in its cell on a clean face, where a film that grows is crowded and rough. Energies are electronic, with no zero-point energy unless they say so. The slab is Al60Ni30, with its lowest 50 atoms held, in a cell of 1.21 nm² by 25 Å, with a dipole correction. Its k-mesh is 2×2 shifted for structures and 3×3 for energies, which are extrapolated from a Gaussian smearing of 0.2 eV. Each energy had a search for lower electronic states. rev-vdW-DF2's also tested for a magnet, and the other methods have spin only where it found one. Free molecules and solids were relaxed in rev-vdW-DF2 too, in cells and meshes of their own, and each method has one cutoff for them and the slab. Atoms count as bonded within 1.22 times the sum of their covalent radii plus 0.1 Å, and hollows of different stacking aren't told apart. Wavenumbers are with the slab held still, so by the reduced mass the stretch of a bond to one of its atoms is too low, by up to about half where that atom is much the lighter.", "search": "The learned potential PET-MAD relaxed 112 starts, which were made by docking it at random sites. It then tried 96 changes to the lowest. Another learned potential relaxed 144 more starts. DFT relaxed 5 of the proposed structures.", "known_errors": ["Against 9 binding energies of H, O and small molecules on Ru, Rh and Ir, derived from measurements, the mean absolute error was 0.33 eV (29% of the mean size) in rev-vdW-DF2, 0.49 (43%) in r²SCAN+rVV10, 0.33 (29%) in optB88-vdW and 0.29 (25%) in RPBE. In rev-vdW-DF2, all of them were too strong. RPBE's error is mostly that of NH₃ and two alkanes, which it binds too weakly or not at all. In rev-vdW-DF2, 7 differences between them of over 0.2 eV (0.61 on average) were 25% off, and 100% had the right sign. So rev-vdW-DF2 missed our pass mark (0.2 eV and 25%, with differences under 50% off and 85% right in sign). Trends between faces are barely tested. No measured case had a halogen, a precursor or a large ligand, or was on Mo or a compound.", "A random 75 early fragments were searched again, about three times as hard and from another seed. In rev-vdW-DF2 that found a state over 0.1 eV lower (3% of a mean formation energy) in 6 of them, by at most 0.8 eV. The larger ones among them had had about 50 to 65 starts on PET-MAD, where later ones have 112."], "first_starts_that_became_something_else_on_PET-MAD": {"cyclo[C(CHCH2)CCHCHCH]* + H*": 2, "cyclo[C(CHCH2)CHCCHCH]* + H*": 2, "[CH2][CH]1[C]2[CH][CH][CH]1[CH]2*": 1}, "formation_energy_eV": {"reaction": "7 CH4(g) → cyclo[C(CHCH2)CHCHCHCH]* + 10.5 H2(g)", "rev-vdW-DF2": 5.7, "r²SCAN+rVV10": 6.63, "optB88-vdW": 5.61, "RPBE": 7.76, "range": "2.15 eV, 33% of their mean size (1.02 eV without RPBE)", "signs": "agree"}, "in_rev-vdW-DF2": {"bonded": "C to 1 Al (×5)", "bonds_to_the_slab_Å": {"C1–Al(s)": [2.08], "C4–Al(s)": [2.22], "C6–Al(s)": [2.51], "C7–Al(s)": [2.24], "C13–Al(s)": [2.12]}, "own_bonds_Å": {"C1–C4": 1.51, "C4–C6": 1.41, "C6–C7": 1.48, "C7–C9": 1.47, "C9–C11": 1.38, "C6–C13": 1.48, "C11–C13": 1.48}, "bader_charge_e": -2.13, "bader_charges_e": {"C1": -0.58, "C4": -0.37, "C6": -0.08, "C7": -0.43, "C9": -0.17, "C11": -0.15, "C13": -0.49}, "work_function_eV": {"clean": 3.87, "with_it": 3.71}, "largest_move_of_a_slab_atom_Å": 0.51, "poses_and_their_eV_above_it_on_the_structures_mesh": [["C to 1 Al (×5)", 0.0], ["C to 1 Al (×5)", 0.16], ["C to 1 Al (×4)", 0.2]], "structure_Å": "C1 0.00 0.00 2.20; H2 -0.91 -0.47 2.61; H3 0.83 -0.26 2.87; C4 -0.14 1.50 2.13; H5 0.77 2.07 2.38; C6 -1.33 2.26 2.21; C7 -1.40 3.74 2.23; H8 -0.64 4.30 2.79; C9 -2.82 4.05 2.46; H10 -3.20 5.04 2.70; C11 -3.58 2.90 2.40; H12 -4.65 2.84 2.57; C13 -2.71 1.73 2.15; H14 -2.91 0.81 2.71; Al(s) 0.27 -0.83 0.32; Al(s) -0.26 1.98 -0.04; Al(s) -1.10 4.53 0.15; Al(s) -3.10 1.10 0.16"}, "run_times": ["a search for a fragment's poses with the learned potential PET-MAD (104 atoms): 930 s on 16 vCPUs (AMD EPYC).", "relaxations with a learned potential, and not DFT (104 atoms): 28 s on one shared H100.", "rev-vdW-DF2 relaxation of a slab, 6 runs (90 to 104 atoms): 31 to 651 s each on 16 vCPUs (AMD EPYC, Intel Xeon).", "rev-vdW-DF2 single point on a slab, with a search for lower electronic states, 3 runs (90 to 104 atoms): 43 to 650 s each on 16 vCPUs (Intel Xeon).", "r²SCAN+rVV10 single point on a slab, with a search for lower electronic states, 2 runs (90 to 104 atoms): 135 to 464 s each on 16 vCPUs (AMD EPYC, Intel Xeon).", "optB88-vdW single point on a slab, with a search for lower electronic states, 2 runs (90 to 104 atoms): 32 to 46 s each on 16 vCPUs (AMD EPYC).", "RPBE single point on a slab, with a search for lower electronic states, 2 runs (90 to 104 atoms): 42 to 47 s each on 16 vCPUs (AMD EPYC).", "rev-vdW-DF2 force constants of an adsorbate by finite differences in the DFT code, 3 runs (104 atoms): 453 to 819 s each on 16 vCPUs (AMD EPYC, Intel Xeon)."]}